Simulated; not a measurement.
{"formula": "CoRh2Ir2", "space_group": "Immm", "property": "magnetic ground state among collinear orders", "method": {"name": "r²SCAN", "program": "dft", "known_error": "On metals of V to Ni other than oxides and halides in our tests, it told rightly whether a magnet has a net moment or is an antiferromagnet in 82 of 96, made strong magnets' net moments 14% too large on average, and gave moments to 13 of 22 that have no magnetic order. Its competing phases and elements may have used any of our builds. Put on one zero, their energies agreed within 0.13 meV per atom in nine of ten, but about one magnetic run in fifty ended in another state."}, "notes": ["The moments are spins alone, and a site's is that within a sphere whose radius is about 0.4 of its atom's shortest bond.", "The values with spin–orbit coupling rest on a further run, with no atom moved and the spins started along c. All the others leave it out.", "r²SCAN puts the magnetic metals Cr, Fe and Co too low in energy beside many of their compounds, so one that has been made can seem unstable, most of all where that element is among its competing phases.", "Plain r²SCAN's moments in the antiferromagnetic metals that we tested were about right where the measured ones are large, but 1 to 2 μB too high where those are about 2 μB or less. Plain r²SCAN also gives moments, small or large, to many metals that have no magnetic order."], "caution": "Some of these results are doubtful; see the notes after them.", "values": {"magnetic_order": "antiferromagnetic", "kind_of_order_is_decided_in_this_method": true, "net_moment_μB_per_formula_unit": 0.0, "site_moments_μB": {"Co": [1.93, -1.93], "Rh": [0.07, -0.07], "Ir": [0.16, -0.16]}, "with_spin_orbit": {"sizes_of_spin_moments_μB": {"Co": 1.9, "Ir": 0.16}}, "without_it_on_the_same_k_points": {"sizes_of_spin_moments_μB": {"Co": 1.92, "Ir": 0.17}}, "list_of_orders": [{"order": "the ground state's order (spins opposed in none of the Co–Co pairs at 2.68 Å, none at 3.75 Å and all at 7.06 Å)", "energy_meV_per_magnetic_atom": -19.8}, {"order": "parallel spins", "energy_meV_per_magnetic_atom": 0}, {"order": "spins opposed in none of the Co–Co pairs at 2.68 Å, all at 3.75 Å and half at 7.06 Å", "energy_meV_per_magnetic_atom": 23}, {"order": "spins opposed in half of the Co–Co pairs at 2.68 Å, none at 3.75 Å and 1/4 at 7.06 Å", "energy_meV_per_magnetic_atom": 30}, {"order": "spins opposed in all of the Co–Co pairs at 2.68 Å, none at 3.75 Å and half at 7.06 Å", "energy_meV_per_magnetic_atom": 92}]}, "structure": {"cell": {"a": 2.68, "b": 3.749, "c": 13.348}, "sites": [["Co", "2a", 0, 0, 0], ["Rh", "4i", 0, 0, 0.1976], ["Ir", "4i", 0, 0, 0.4036]], "relaxed_in": "r²SCAN", "starting_structure": "a calculated one from the Alexandria database"}, "ground_state": {"method": "r²SCAN", "program": "dft", "energy_above_hull_meV_per_atom": 43}, "notes_on_the_results": {"notes": ["By their coarse meshes of k-points, the list's energies can be several meV off.", "Spins are parallel out to 6.54 Å, and opposed in all of the Co–Co pairs at 7.06 Å and in none at 7.50 Å. The spins form alternating (001) layers, 6.7 Å apart.", "This is the lowest state found from eight collinear starts. The list's distances and energies, per Co, are from rougher runs with fewer k-points, on the structure relaxed from parallel spins. With the two compared states relaxed and with the full k-points, this state lies 14.2 meV per Co below parallel spins. The list leaves out further states, from +62 up."]}}